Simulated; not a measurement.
{"formula": "CsKLiCl3", "space_group": "Cmcm", "property": "band gap", "method": {"name": "HSE06, without phonons or spin–orbit coupling, but for the values that name the coupling", "program": "dft"}, "values": {"band_gap_eV": 6.53, "gap_type": "direct", "valence_top_at": "Γ", "conduction_bottom_at": "Γ", "least_direct_gap_eV": 6.53, "band_gap_with_spin_orbit_eV": 6.5}, "structure": {"cell": {"a": 4.331, "b": 14.518, "c": 11.721}, "sites": [["Cs", "4c", 0, 0.264, 0.25], ["K", "4a", 0, 0, 0], ["Li", "4c", 0, 0.5438, 0.25], ["Cl", "4c", 0, 0.956, 0.25], ["Cl", "8f", 0, 0.3672, 0.5851]], "relaxed_in": "r²SCAN+rVV10", "starting_structure": "a calculated one from the Alexandria database"}, "ground_state": {"method": "r²SCAN+rVV10", "program": "dft", "energy_above_hull_meV_per_atom": 36, "band_gap_eV": 5.77, "magnetic_order": "none"}, "notes_on_the_results": {"notes": ["The gap with spin–orbit coupling is HSE06's, less the 0.03 eV that the coupling takes from the gap in r²SCAN on this structure."], "on_the_method": {"known_error": "In our tests on 19 halides to which it gave over 6 eV, HSE06 was 2 eV narrower than the measured gap on average."}}, "run_times": {"this_property": ["HSE06 single point with band energies (12 atoms, 20 k-points, bands at 5 k-points): 27 s on 16 vCPUs (Intel Xeon).", "r²SCAN single point, 2 runs (12 atoms): 9 s (24 k-points) and 13 s (120 k-points) on 4 vCPUs (Intel Xeon).", "r²SCAN single point with band energies (12 atoms, 24 k-points, bands at 56 k-points): 7 s on 16 vCPUs (Intel Xeon).", "r²SCAN single point with band energies (12 atoms, 24 k-points, bands at 4 k-points): 8 s on 4 vCPUs (Intel Xeon).", "r²SCAN+SOC single point with band energies (12 atoms, 24 k-points, with a search for the band edges over many further k-points): 10 s on 16 vCPUs (AMD EPYC).", "Together these used 14 vCPU-minutes.", "Of these, the runs added for a study of the band edges with spin–orbit coupling (methods run: r²SCAN, r²SCAN+SOC) used 6.5 vCPU-minutes.", "A calculation may also rest on runs that weren't added for it."]}}